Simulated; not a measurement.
{"formula": "CuGa2O4", "space_group": "Imma", "property": "phonon spectrum", "method": {"name": "harmonic phonons by finite displacements in r²SCAN", "program": "The DFT code for the forces and phonopy 4.13 for the interpolation, with our own scripts for the force constants and sums", "known_error": "In our tests of r²SCAN on magnetic insulators, mostly with a U, the highest optical frequency at Γ, without any longitudinal shift, was typically 1% from the measured one and at worst 35% (17 crystals), and the entropy, which lacks the spins' part, up to 22% too low (4)."}, "notes": ["The force constants are from frozen waves at 6 distinct wavevectors, on a superlattice that is at least 11 Å across.", "Its magnetic state has less symmetry than its space group, as has any distortion that comes with it, which can split modes, and where it makes two kinds of one named point, the softer is listed.", "The LO–TO splitting is from Born charges and ε∞ found by perturbation theory with PBEsol+U, on the crystal as relaxed in PBEsol+U, with a U of 7 eV on Cu, so the longitudinal modes and the highest frequency are less sure than the rest.", "The sums over the modes are given whether or not the crystal survives to each temperature, and leave out anharmonicity, thermal expansion and the spins' part.", "An instability between the calculated wavevectors could be missed, as could a weak one to a uniform strain.", "The Debye temperature is that of a Debye spectrum with the same mean frequency, and can lie far from the usual one, which rests on the sound waves.", "The dispersion's lines are in the reciprocal axes of the conventional cell, and run from Γ up to the wave that doubles the primitive cell. A point with * is interpolated, which is least sure for the lowest branches, and can make a real mode imaginary. At ζ = 0 the longitudinal modes have their shift for that direction. The moments make some equivalent directions unlike. Each line is only one of those, and its indices don't say which.", "Wavevectors q are in the reciprocal axes of the conventional cell.", "The remaining notes are on the crystal's structure and ground state.", "r²SCAN can choose the wrong magnetic order, or give one to a crystal that really has none."], "caution": "The crystal's structure or ground state is in some doubt; see the notes after the results.", "values": {"has_imaginary_modes": false, "highest_frequency_cm-1": 726, "optical_frequencies_at_gamma_cm-1": [114, 140, 162, 168, 170, 181, 189, 197, 201, 213, 222, 288, 289, 294, 317, 317, 324, 330, 337, 350, 362, 380, 404, 447, 448, 458, 466, 482, 495, 511, 549, 570, 578, 578, 591, 596, 621, 709, 725], "frequencies_at_zone_boundary_cm-1": {"q = (1/2, 0, 1/2)": [95, 95, 123, 125, 146, 155, 156, 175, 184, 195, 204, 228, 233, 242, 258, 292, 292, 319, 323, 353, 356, 360, 364, 369, 393, 417, 439, 444, 467, 491, 521, 522, 525, 530, 562, 574, 593, 596, 656, 667, 700, 718], "q = (0, 1/2, 1/2)": [101, 103, 106, 113, 120, 163, 174, 180, 198, 199, 215, 236, 244, 258, 264, 267, 282, 299, 322, 324, 332, 348, 361, 406, 433, 433, 438, 458, 467, 479, 511, 516, 520, 548, 565, 570, 583, 592, 644, 646, 715, 719], "q = (0, 0, 1)": [103, 116, 123, 128, 163, 169, 175, 180, 184, 200, 206, 209, 212, 213, 288, 290, 291, 316, 317, 330, 344, 360, 363, 373, 423, 435, 440, 474, 476, 506, 516, 524, 530, 535, 548, 566, 568, 575, 657, 660, 712, 717], "q = (1/2, 1/2, 0)": [123, 124, 137, 137, 163, 167, 177, 178, 191, 191, 224, 225, 236, 237, 272, 272, 274, 276, 314, 315, 349, 350, 407, 407, 436, 437, 465, 466, 468, 468, 522, 523, 537, 537, 564, 566, 590, 592, 660, 662, 697, 699]}, "dispersion_cm-1": {"(ζ, 0, 0)": {"ζ = 0": [0, 0, 0, 115, 140, 162, 168, 176, 181, 189, 197, 201, 213, 222, 288, 289, 301, 317, 317, 324, 330, 337, 350, 373, 380, 404, 447, 448, 458, 482, 495, 511, 513, 549, 577, 579, 591, 596, 621, 682, 709, 725], "ζ = 1/2*": [87, 109, 129, 134, 148, 149, 161, 169, 177, 189, 196, 209, 240, 272, 273, 277, 282, 312, 334, 347, 356, 362, 371, 372, 377, 418, 431, 450, 480, 481, 519, 520, 526, 545, 550, 577, 588, 602, 645, 685, 691, 716], "ζ = 1": [103, 116, 123, 128, 163, 169, 175, 180, 184, 200, 206, 209, 212, 213, 288, 290, 291, 316, 317, 330, 344, 360, 363, 373, 423, 435, 440, 474, 476, 506, 516, 524, 530, 535, 548, 566, 568, 575, 657, 660, 712, 717]}, "(0, ζ, 0)": {"ζ = 0": [0, 0, 0, 114, 141, 162, 169, 170, 181, 189, 197, 201, 213, 222, 288, 289, 294, 317, 317, 324, 330, 337, 350, 362, 380, 441, 448, 458, 466, 482, 495, 506, 511, 549, 570, 578, 591, 596, 621, 675, 709, 725], "ζ = 1/2*": [89, 109, 110, 132, 135, 152, 174, 180, 189, 196, 213, 215, 260, 260, 266, 270, 277, 302, 319, 328, 333, 344, 365, 396, 427, 435, 442, 469, 470, 473, 503, 522, 533, 545, 559, 573, 573, 607, 618, 666, 709, 720], "ζ = 1": [103, 116, 123, 128, 163, 169, 175, 180, 184, 200, 206, 209, 212, 213, 288, 290, 291, 316, 317, 330, 344, 360, 363, 373, 423, 435, 440, 474, 476, 506, 516, 524, 530, 535, 548, 566, 568, 575, 657, 660, 712, 717]}, "(0, 0, ζ)": {"ζ = 0": [0, 0, 0, 114, 140, 162, 168, 170, 181, 189, 197, 201, 213, 222, 288, 294, 317, 317, 323, 326, 330, 350, 361, 362, 404, 447, 448, 451, 458, 466, 482, 495, 528, 549, 570, 578, 579, 591, 621, 663, 717, 725], "ζ = 1/2*": [66, 71, 114, 117, 144, 164, 170, 173, 179, 192, 200, 207, 217, 222, 285, 305, 307, 308, 317, 342, 346, 347, 354, 362, 412, 438, 444, 467, 471, 475, 498, 509, 528, 539, 568, 570, 577, 583, 637, 661, 712, 725], "ζ = 1": [103, 116, 123, 128, 163, 169, 175, 180, 184, 200, 206, 209, 212, 213, 288, 290, 291, 316, 317, 330, 344, 360, 363, 373, 423, 435, 440, 474, 476, 506, 516, 524, 530, 535, 548, 566, 568, 575, 657, 660, 712, 717]}}, "density_of_states": {"bin_width_cm-1": 40, "percent_of_modes": [0, 1, 4, 9, 11, 6, 6, 7, 8, 6, 4, 7, 6, 6, 9, 1, 3, 4, 1]}, "mean_frequency_cm-1": 368, "mean_frequency_by_element_cm-1": {"Cu": 222, "Ga": 238, "O": 470}, "debye_temperature_of_the_mean_frequency_K": 706, "widest_gap_cm-1": 0, "zero_point_energy_meV_per_atom": 68.5, "vibrational_free_energy_meV_per_atom": {"50 K": 68, "100 K": 67, "200 K": 60, "298 K": 45, "600 K": -35, "1000 K": -197}, "vibrational_entropy_J_per_K_mol_atoms": {"50 K": 0.7, "100 K": 3.5, "200 K": 10.9, "298 K": 17.6, "600 K": 32.5, "1000 K": 44.7}, "isochoric_heat_capacity_J_per_K_mol_atoms": {"50 K": 2.0, "100 K": 6.8, "200 K": 14.6, "298 K": 18.9, "600 K": 23.1, "1000 K": 24.2}, "isochoric_specific_heat_at_298_K_J_per_g_K": 0.495, "mean_on_site_force_constant_N_per_m": {"Cu": 230, "Ga": 291, "O": 228}, "rms_displacement_along_one_axis_at_298_K_Å": {"Cu": 0.068, "Ga": 0.062, "O": 0.07}, "rms_displacement_along_one_axis_at_0_K_Å": {"Cu": 0.039, "Ga": 0.036, "O": 0.051}, "rms_displacement_by_axis_at_298_K_Å": {"Cu": {"a": 0.064, "b": 0.063, "c": 0.077}, "Ga": {"a": 0.062, "b": 0.059, "c": 0.065}, "O": {"a": 0.069, "b": 0.067, "c": 0.074}}}, "measured": ["Measured on CuGa2O4 (Fd-3m): heat capacity 135.03 J/(mol K) (298 K).", "Measured on CuGa2O4 (Fd-3m): heat capacity 135.03 J/(mol K), or 19.29 J/(K·mol of atoms) (298 K).", "Measured on CuGa2O4 (Fd-3m): standard entropy 35 cal/(mol K), or 20.9 J/(K·mol of atoms) (298 K).", "Measured on CuGa2O4 (Fd-3m): standard entropy 146.5 J/(mol K) (298 K)."], "structure": {"cell": {"a": 5.672, "b": 5.782, "c": 8.718}, "sites": [["Cu", "4c", 0.25, 0.25, 0.25], ["Ga", "4a", 0, 0, 0], ["Ga", "4e", 0, 0.25, 0.6403], ["O", "8h", 0, 0.0148, 0.2329], ["O", "8i", 0.2354, 0.25, 0.9866]], "relaxed_in": "r²SCAN", "starting_structure": "a calculated one from the Materials Project"}, "ground_state": {"method": "r²SCAN", "program": "dft", "energy_above_hull_meV_per_atom": 35, "magnetic_order": "antiferromagnetic"}, "notes_on_the_results": {"notes": ["The optical frequencies at Γ are without the shift of the longitudinal modes, which takes none above the highest.", "The zone's boundary is listed only where a wave doubles the cell. The softest mode there has 58% of its kinetic energy on Ga, 23% on Cu and 20% on O.", "The spectrum has no gap wider than 6 cm⁻¹.", "The forces are those of its calculated antiferromagnetic order at 0 K.", "The remaining notes are on the crystal's structure and ground state.", "Learned potentials relaxed some other structures of this formula and put them higher, and DFT didn't calculate them, so one may still be lower.", "Without a U, the gap in r²SCAN of a compound with moments on an open d shell can be several times too narrow."]}, "run_times": {"this_property": ["r²SCAN single point, 193 runs (spin-polarised): from 25 s (28 atoms, 96 k-points) to 3.9 min (56 atoms, 48 k-points) on 16 vCPUs (AMD EPYC), summing to 4.3 h.", "PBEsol+U single point, 2 runs (28 atoms, 32 k-points, spin-polarised): 22 to 27 s each on 4 vCPUs (AMD EPYC).", "PBEsol+U single point (28 atoms, 150 k-points, spin-polarised): 41 s on 16 vCPUs (AMD EPYC).", "PBEsol+U search for the lowest filling of the orbitals (28 atoms, 8 k-points, spin-polarised, light settings): 46 s on 4 vCPUs (AMD EPYC).", "PBEsol+U relaxation (28 atoms, 32 k-points, spin-polarised, 6 steps): 21 s on 16 vCPUs (AMD EPYC).", "PBEsol+U single point with band energies, 2 runs (28 atoms, 150 k-points, spin-polarised): 32 s (bands at 5 k-points) and 61 s (bands at 77 k-points) on 16 vCPUs (AMD EPYC).", "PBEsol+U DFPT permittivity and Born charges with their ground state (28 atoms, 60 k-points, 320-point k-mesh for the field's response in a reduced basis, spin-polarised): 17 min on 32 vCPUs (Intel Xeon).", "phonopy, phonon spectrum and thermal properties from given force constants (14 atoms): 8 s on 4 vCPUs (AMD EPYC).", "phonopy, phonon density of states from given force constants (14 atoms): 5 s on 4 vCPUs (AMD EPYC).", "phonopy, phonon dispersion from given force constants (14 atoms): 2 s on 4 vCPUs (AMD EPYC).", "Together these used 78 vCPU-hours."]}}